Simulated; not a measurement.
{"step": "CCHCO* → CHC* + CO*", "face": "Ir(211)", "about": "Part of a network of reactions for the thermal atomic layer deposition of Ir on itself. The slab was cut from the crystal at rev-vdW-DF2's lattice (a = 3.859 Å), and is 8.5 Å thick, with its lowest 50% of atoms held. It has (111) terraces three atoms wide, between (100) steps. In rev-vdW-DF2's tests of this slab with Cl, CO and an adatom, a finer k-mesh than the energies' moved an energy of adsorption by up to 0.008 eV (0.4%), a wider cell (where the site was the same) by 0.009 eV (0.5%), and more held layers by 0.02 eV (1.2%), where the percentages are of those energies' mean size.", "method": "Plane-wave PAW DFT in our DFT code. rev-vdW-DF2 made the structures and vibrations, from starts that learned potentials proposed, and r²SCAN+rVV10, optB88-vdW and RPBE are single points on those structures. optB88-vdW is close kin to rev-vdW-DF2, so their agreement shows little, and RPBE has no dispersion, so it binds large fragments too weakly. A star marks what is adsorbed. Each fragment is alone in its cell on a clean face, where a film that grows is crowded and rough. Energies are electronic, with no zero-point energy unless they say so. The slab is Ir72, with its lowest 36 atoms held, in a cell of 1.09 nm² by 25 Å, with a dipole correction. Its k-mesh is 2×2 shifted for structures and 3×3 shifted for energies, which are extrapolated from a Gaussian smearing of 0.2 eV. Each energy had a search for lower electronic states. rev-vdW-DF2's also tested for a magnet, and the other methods have spin only where it found one. Wavenumbers are with the slab held still, so by the reduced mass the stretch of a bond to one of its atoms is too low, by up to about half where that atom is much the lighter. Reactants and products are each at their lowest found, and apart, from runs that aren't among those timed here. Atoms count as bonded within 1.22 times the sum of their covalent radii plus 0.1 Å, and hollows of different stacking aren't told apart.", "search": "The learned potential PET-MAD began 18 scans and 40 guesses with the bonds half made, and refined the lowest, which it also tried at 24 other places. Another learned potential climbed from 32 copies of the lowest tops. DFT tried 3 of the lowest paths, and a lower one may exist. Moves between sites and conformers are taken to be faster than the step. One calculator jumped between all these structures, which is the likely cause of any warning on its trajectory's energy.", "known_errors": ["Against 15 barriers of small molecules on Ru, Rh, Ir and NiAl, derived from measurements (three are those of functionals that match molecular beams, one of them RPBE), the mean absolute error was 0.41 eV (46% of the mean size) in rev-vdW-DF2, 0.50 (55%) in r²SCAN+rVV10, 0.35 (39%) in optB88-vdW and 0.16 (18%) in RPBE. On average rev-vdW-DF2 put the 7 from the gas 0.56 eV (77%) too low, the 5 splittings on the surface 0.29 eV (31%) too low and the 3 recombinations 0.28 eV (22%) too high. In rev-vdW-DF2, 29 differences between them of over 0.2 eV (0.87 on average) were 58% off, and 86% had the right sign. So rev-vdW-DF2 missed our pass mark (0.2 eV and 25%, with differences under 50% off and 85% right in sign). RPBE met it. Trends between faces are barely tested. No measured case had a halogen, a precursor or a large ligand, or was on Mo or a silicide.", "A random 162 steps were searched again on PET-MAD alone, about three times as hard and from another seed. In rev-vdW-DF2 its top was over 0.1 eV lower (about 14% of a typical barrier) in 24, and that much higher in 11. Only 10 of the lower ones were converged saddles that lead to the products, and those were at most 0.5 eV lower.", "As a test of the program alone, VASP made r²SCAN+rVV10 single points on the same structures for 1099 steps of smaller fragments without spin. Its barriers differed from our DFT code's by a mean 0.004 eV (0.6% of their mean size), and by at most 0.03."], "outcome": "The top is a saddle that was converged on DFT's forces, with a negative curvature along its mode. DFT relaxations from its two sides gave the structures before and after it. Those could stop at 0.05 eV/Å, so either may be a shelf and no true minimum.", "top_above_the_reactants_eV": {"rev-vdW-DF2": 0.38, "r²SCAN+rVV10": 0.37, "optB88-vdW": 0.39, "RPBE": 0.35, "range": "0.04 eV, 11% of their mean size (0.02 eV without RPBE)"}, "reaction_energy_eV": {"rev-vdW-DF2": -1.31, "r²SCAN+rVV10": -1.48, "optB88-vdW": -1.3, "RPBE": -1.44, "range": "0.18 eV, 13% of their mean size (0.18 eV without RPBE)", "signs": "agree"}, "rates": {"about": "By transition-state theory, at kT/h over the highest in free energy of the top and the two sides, with no tunnelling, diffusion or count of equivalent paths. Where two fragments meet, a constant is per site, and is to be multiplied by both coverages. The adsorbate's atoms vibrate harmonically on a rigid slab, with imaginary modes and those under 50 cm⁻¹ raised to that, which understates the entropy of what is loosely bound.", "°C": [200, 300, 400], "forward": {"rev-vdW-DF2_zero_point_change_to_the_top_eV": -0.06, "rev-vdW-DF2_prefactor_over_the_top_at_300_°C_per_s": "1.2e+13", "log10_rate_constant_per_s": {"rev-vdW-DF2": [9.6, 10.3, 10.7], "r²SCAN+rVV10": [9.7, 10.4, 10.8], "optB88-vdW": [9.5, 10.2, 10.7], "RPBE": [10.0, 10.6, 11.0], "range": [0.5, 0.4, 0.3], "range_without_RPBE": [0.2, 0.2, 0.1]}}, "backward": {"rev-vdW-DF2_zero_point_change_to_the_top_eV": -0.02, "rev-vdW-DF2_prefactor_over_the_top_at_300_°C_per_s": "2.8e+12", "log10_rate_constant_per_s": {"rev-vdW-DF2": [-5.4, -2.3, -0.1], "r²SCAN+rVV10": [-7.1, -3.7, -1.2], "optB88-vdW": [-5.4, -2.3, -0.1], "RPBE": [-6.4, -3.1, -0.8], "range": [1.7, 1.4, 1.1], "range_without_RPBE": [1.7, 1.4, 1.1]}}}, "in_rev-vdW-DF2": {"apart": {"CCHCO*": "C to 3 Ir; C to 1 Ir (×2)", "CHC*": "C to 3 Ir; C to 2 Ir", "CO*": "C to 1 Ir"}, "along_the_path": {"before": {"eV_against_the_top_on_the_structures_mesh": -0.4, "parting_C2–C4_Å": 1.48, "bonded": "C to 3 Ir; C to 1 Ir (×2)"}, "top": {"eV_against_the_top_on_the_structures_mesh": 0.0, "parting_C2–C4_Å": 1.74, "bonded": "C to 3 Ir; C to 2 Ir; C to 1 Ir"}, "after": {"eV_against_the_top_on_the_structures_mesh": -1.34, "parting_C2–C4_Å": 2.88, "bonded": "C to 3 Ir; C to 2 Ir; C to 1 Ir"}}, "at_the_top": {"bonds_to_the_slab_Å": {"C1–Ir(s)": [2.03, 2.04, 2.06], "C2–Ir(s)": [2.18, 2.45], "C4–Ir(s)": [1.92]}, "own_bonds_Å": {"C1–C2": 1.46, "C2–H3": 1.1, "C2–C4": 1.74, "C4–O5": 1.18}, "bader_charge_e": -0.58, "bader_charges_e": {"C1": -0.35, "C2": -0.18, "H3": 0.11, "C4": 0.89, "O5": -1.06}, "work_function_eV": {"clean": 5.53, "with_it": 5.63}, "d_band_centre_of_the_bonded_atoms_when_clean_eV": -2.1, "largest_move_of_a_slab_atom_Å": 0.16, "wavenumbers_cm-1": "425i 49 148 312 376 409 430 505 551 566 841 1039 1097 1812 2966", "structure_Å": "C1 0.00 0.00 0.11; C2 -0.81 -0.70 1.11; H3 -1.09 -0.18 2.04; C4 -0.01 -2.09 1.78; O5 0.51 -2.08 2.84; Ir(s) -1.26 0.69 -1.37; Ir(s) 0.92 -1.12 -1.31; Ir(s) 1.22 1.49 -0.56; Ir(s) -0.54 -2.93 0.14; Ir(s) -2.67 -1.10 0.05"}}, "run_times": ["a search for a fragment's poses with the learned potential PET-MAD (77 atoms): 463 s on 16 vCPUs (AMD EPYC).", "a search for a step's saddles with the learned potential PET-MAD (77 atoms): 1,277 s on 16 vCPUs (Intel Xeon).", "rev-vdW-DF2 search for a saddle and its ends in our DFT code, with the learned potential PET-MAD choosing the steps (77 atoms): 3,405 s on 16 vCPUs (Intel Xeon).", "rev-vdW-DF2 relaxation of a slab in our DFT code (72 atoms): 37 s on 16 vCPUs (AMD EPYC).", "rev-vdW-DF2 single point on a slab in our DFT code, with a search for lower electronic states, 3 runs (72 to 77 atoms): 23 to 314 s each on 16 vCPUs (AMD EPYC).", "r²SCAN+rVV10 single point on a slab in our DFT code, with a search for lower electronic states, 2 runs (72 to 77 atoms): 120 to 264 s each on 16 vCPUs (AMD EPYC, Intel Xeon).", "optB88-vdW single point on a slab in our DFT code, with a search for lower electronic states, 2 runs (72 to 77 atoms): 48 to 58 s each on 16 vCPUs (AMD EPYC).", "RPBE single point on a slab in our DFT code, with a search for lower electronic states, 2 runs (72 to 77 atoms): 37 to 101 s each on 16 vCPUs (AMD EPYC, Intel Xeon).", "searches for saddles and their ends with a learned potential, and not DFT (77 atoms): 28 s on one shared H100.", "rev-vdW-DF2 force constants of an adsorbate by finite differences in our DFT code (77 atoms): 473 s on 16 vCPUs (AMD EPYC)."]}